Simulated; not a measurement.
{"formula": "CaIn2Bi2", "space_group": "Cmcm", "property": "Bader charges", "method": {"name": "r²SCAN+rVV10, with Bader's analysis of the density", "program": "our DFT code", "known_error": "In our tests on over 100 crystals, our DFT code's and VASP's mean charges of an element differed by 0.01 e in the median, and by about 0.3 e at most, in perchlorates, where our DFT code's match a calculation with all the electrons."}, "notes": ["Sites are numbered by element in the order of the structure's list, and are given only where an element's atoms differ by 0.05 e or more.", "A Bader charge is not an oxidation state: in a salt it's usually smaller, and in an alloy it also counts how the atoms share the space.", "Our own script averages the atoms' charges, and gives any maximum of the density on a bond between two like atoms of a non-metal or metalloid to those atoms.", "Electrons between the atoms, as in an electride, count as an atom's unless the density has a maximum there.", "The values leave out spin–orbit coupling."], "caution": "The crystal's structure or ground state is in some doubt; see the notes after the results.", "values": {"mean_charges_e": {"Ca": 1.36, "In": 0.02, "Bi": -0.7}, "charges_of_unlike_sites_e": {"Bi1": -0.89, "Bi2": -0.51}, "mean_basin_volumes_Å3": {"Ca": 15.4, "In": 27.2, "Bi": 37.5}}, "structure": {"cell": {"a": 4.599, "b": 27.797, "c": 4.527}, "sites": [["Ca", "4c", 0, 0.1567, 0.25], ["In", "4c", 0, 0.5477, 0.25], ["In", "4c", 0, 0.955, 0.25], ["Bi", "4c", 0, 0.3682, 0.25], ["Bi", "4c", 0, 0.7479, 0.25]], "relaxed_in": "r²SCAN+rVV10", "starting_structure": "a calculated one from the Alexandria database"}, "ground_state": {"method": "r²SCAN+rVV10", "program": "our DFT code", "energy_above_hull_meV_per_atom": 77, "magnetic_order": "none"}, "notes_on_the_results": {"notes": ["The remaining notes are on the crystal's structure and ground state.", "Another structure of this formula, one built by analogy with a form of CaIn₂P₂, in space group P6_3/mmc, lies 74 meV per atom below the crystal."]}, "run_times": {"this_property": ["Our DFT code, r²SCAN+rVV10 single point with Bader charges (10 atoms, 324 k-points): 24 s on 16 vCPUs (Intel Xeon)."]}}